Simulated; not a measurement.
{"material": "amorphous Hf₆₇Si₂₇Al₆ oxide", "family": "amorphous high-κ oxides", "design": {"base": "Hf", "second": "Si", "second_percent": 27, "third": "Al", "third_percent": 6, "fourth": null, "fourth_percent": 0, "nitrogen": 0}, "nominal_atomic_percent": {"Al": 2.02, "Hf": 22.56, "O": 66.33, "Si": 9.09}, "method": "One cell of this glass, which learned potentials quenched from the melt and DFT then relaxed. One cell's values scatter about the glass's. Springs kept the hot anions from pairing. So fast a quench leaves more disorder than a real glass has, and the composition may really crystallise or unmix. VASP then calculated the cells in r²SCAN+rVV10 at one k-point, without spin. A cell counts as relaxed if no force is over 0.15 eV/Å. A learned potential proposes how the ions follow a strain or a field, and directions in which it slides are pinned. That can leave one cell's modulus a fifth too high. The moduli are Voigt's averages, an upper bound. Neighbours are counted within 1.32 times the cation's usual distance to its three nearest anions, and their means are over the cations. The mean bond length averages each kind of bond's median. The formation energy is from the elements' crystals and molecules, whose runs had their own cutoff and k-meshes, with no correction. The electrons' responses are plain r²SCAN's. The spectrum is of independent electrons on a finer mesh, with the empty bands raised by HSE06's shift. Tauc's line is fitted where α is 30,000 to 200,000 per cm, and no gap is given where it ends well below the cells' lowest transitions. The index is at 633 nm, from ε∞ in a finite field, with that spectrum's dispersion.", "check_against_measurements": {"summary": "Against measurements on dense films and bulk glasses of oxides and oxynitrides, this method's mean error, and its root-mean-square error in a change, were: density 1% low and 5% (45 cases); Young's modulus 18% low and 21% (29 cases); index 1% high and 3% (34 cases); dielectric constant κ 3% low and 37% (76 cases); Tauc gap 13% low and 23% (31 cases, and 1 with no value). Over amorphous materials of all sorts, they were 1% high and 2% for 50 bond lengths, and 1% high and 13% for 53 coordination numbers. No formation energy or thermal conductivity was compared.", "properties": {"density": {"bar": "met", "least_change_taken_as_resolved": "12%"}, "Young's modulus": {"bar": "missed, with an error in a change of 21% (23% among films), against a bar of 11% and 64% for predicting no change", "least_change_taken_as_resolved": "26%"}, "refractive index": {"bar": "missed, with an error in a change of 4.1% among films, against a bar of 3.5% and 19% for predicting no change", "least_change_taken_as_resolved": "7%"}, "dielectric constant κ": {"bar": "missed, with an error in a change of 37% (45% among films), against a bar of 15% and 90% for predicting no change", "least_change_taken_as_resolved": "57%"}, "Tauc gap": {"bar": "missed, with an error in a change of 23%, against a bar of 9% and 39% for predicting no change", "least_change_taken_as_resolved": "26%"}, "mean bond length": {"bar": "missed, with an error in a change of 2.7% among films, against a bar of 2% and 22% for predicting no change", "least_change_taken_as_resolved": "4%"}, "mean coordination number": {"bar": "missed, with an error in a change of 13% (15% among films), against a bar of 10% and 69% for predicting no change", "least_change_taken_as_resolved": "17%"}}}, "atoms_in_the_cell": {"Al": 2, "Hf": 23, "O": 67, "Si": 9}, "density_g_per_cm3": 7.213, "youngs_modulus_gpa": 132.032, "mean_coordination": 5.559, "mean_bond_length_angstrom": 2.007, "formation_energy_ev_per_atom": -3.465, "static_dielectric_constant": 13.641, "refractive_index": 1.92, "tauc_gap_ev": 5.688, "bulk_modulus_gpa": 118.889, "shear_modulus_gpa": 50.206, "electronic_dielectric_constant": 3.597, "hse06_gap_between_levels_at_gamma_ev": 5.333, "failures": [], "structure_from_the_learned_potential": {"cubic_cell_side_angstrom": 10.817, "positions_angstrom": {"Al": [[4.615, 2.481, 5.937], [2.27, 0.795, 3.553]], "Hf": [[0.138, 1.961, 6.769], [5.472, 3.217, 10.141], [3.101, 5.272, 7.804], [2.443, 4.229, 4.791], [5.247, 3.884, 2.734], [8.656, 2.78, 9.23], [8.865, 3.387, 2.306], [8.433, 8.014, 10.203], [2.464, 6.208, 1.932], [10.472, 4.876, 0.216], [4.212, 9.07, 2.183], [3.289, 7.845, 5.228], [2.751, 10.655, 6.864], [8.109, 8.719, 2.458], [2.827, 8.584, 10.001], [0.244, 10.412, 9.217], [5.978, 6.66, 0.788], [8.61, 7.091, 5.839], [0.028, 10.114, 5.002], [6.043, 10.775, 9.592], [5.306, 7.752, 7.943], [8.143, 3.227, 5.344], [0.462, 9.321, 1.61]], "O": [[6.934, 1.819, 10.06], [2.051, 1.827, 7.945], [0.792, 8.693, 10.256], [3.912, 7.243, 0.757], [7.173, 3.895, 3.367], [4.16, 2.93, 4.267], [9.031, 2.828, 7.114], [9.369, 9.271, 8.68], [7.612, 5.278, 6.315], [8.616, 1.445, 2.458], [1.184, 5.353, 3.524], [7.355, 1.49, 4.872], [5.702, 4.633, 0.753], [6.54, 7.106, 9.726], [1.194, 10.277, 3.243], [9.589, 3.618, 4.127], [9.112, 9.192, 6.078], [4.783, 9.201, 9.304], [1.274, 5.658, 8.33], [9.908, 6.507, 9.785], [6.047, 1.691, 2.66], [7.43, 7.566, 4.152], [4.36, 0.899, 6.519], [4.403, 1.527, 9.39], [9.89, 6.7, 4.413], [0.473, 10.692, 7.189], [10.171, 4.223, 8.999], [8.559, 3.808, 0.211], [6.899, 3.985, 8.705], [6.032, 8.416, 1.768], [1.782, 9.075, 5.663], [0.444, 0.361, 0.543], [1.808, 1.969, 2.385], [10.724, 2.984, 1.05], [1.912, 0.88, 5.263], [5.271, 6.817, 5.621], [3.511, 3.739, 6.545], [3.481, 7.073, 8.724], [9.876, 6.421, 7.165], [0.539, 7.295, 2.139], [7.32, 9.632, 10.401], [3.606, 3.806, 9.253], [9.766, 5.329, 2.081], [4.091, 8.944, 6.777], [5.069, 10.727, 0.767], [10.056, 1.378, 9.025], [3.415, 4.754, 2.832], [2.664, 6.017, 5.837], [0.962, 3.462, 5.776], [6.113, 3.358, 6.324], [4.459, 2.539, 1.145], [9.394, 9.067, 0.869], [10.065, 1.066, 5.251], [2.89, 7.766, 3.216], [7.12, 10.23, 3.193], [5.599, 6.092, 2.998], [4.953, 8.629, 4.073], [7.355, 8.077, 7.369], [5.248, 5.612, 7.773], [2.02, 2.181, 10.538], [9.812, 9.257, 3.385], [7.215, 10.65, 7.844], [2.311, 10.167, 8.869], [3.87, 0.28, 2.91], [2.556, 9.387, 1.043], [7.953, 7.015, 1.127], [1.524, 5.342, 0.429]], "Si": [[6.437, 4.646, 7.27], [8.255, 9.493, 7.465], [1.051, 1.839, 0.973], [10.674, 6.174, 3.149], [2.928, 2.253, 9.223], [7.373, 0.959, 3.364], [4.799, 1.087, 1.803], [10.511, 5.746, 8.428], [5.835, 7.226, 4.161]]}}, "structure_relaxed_by_dft": {"cubic_cell_side_angstrom": 10.808, "positions_angstrom": {"Al": [[4.611, 2.463, 5.929], [2.271, 0.811, 3.563]], "Hf": [[0.132, 1.966, 6.792], [5.465, 3.217, 10.137], [3.106, 5.264, 7.795], [2.433, 4.21, 4.793], [5.236, 3.876, 2.735], [8.64, 2.775, 9.213], [8.852, 3.391, 2.293], [8.418, 8.006, 10.172], [2.469, 6.206, 1.936], [10.455, 4.885, 0.208], [4.223, 9.071, 2.19], [3.272, 7.83, 5.224], [2.75, 10.632, 6.864], [8.103, 8.71, 2.433], [2.828, 8.569, 9.99], [0.254, 10.406, 9.208], [5.975, 6.639, 0.79], [8.594, 7.09, 5.83], [0.023, 10.121, 5.0], [6.036, 10.771, 9.586], [5.305, 7.738, 7.935], [8.14, 3.21, 5.325], [0.463, 9.32, 1.615]], "O": [[6.924, 1.821, 10.061], [2.039, 1.821, 7.95], [0.799, 8.681, 10.234], [3.917, 7.228, 0.758], [7.164, 3.886, 3.381], [4.145, 2.892, 4.259], [9.01, 2.832, 7.113], [9.363, 9.269, 8.669], [7.608, 5.28, 6.307], [8.605, 1.442, 2.435], [1.188, 5.345, 3.531], [7.346, 1.472, 4.856], [5.716, 4.61, 0.77], [6.518, 7.096, 9.713], [1.189, 10.291, 3.246], [9.59, 3.6, 4.108], [9.106, 9.191, 6.065], [4.778, 9.201, 9.285], [1.281, 5.663, 8.336], [9.9, 6.509, 9.764], [6.041, 1.704, 2.64], [7.426, 7.569, 4.143], [4.362, 0.891, 6.548], [4.4, 1.511, 9.398], [9.884, 6.716, 4.403], [0.48, 10.679, 7.177], [10.16, 4.22, 8.977], [8.547, 3.83, 0.201], [6.884, 3.975, 8.692], [6.03, 8.387, 1.777], [1.779, 9.077, 5.638], [0.457, 0.361, 0.545], [1.8, 1.983, 2.393], [10.697, 2.981, 1.031], [1.916, 0.893, 5.27], [5.277, 6.827, 5.633], [3.511, 3.723, 6.535], [3.492, 7.053, 8.733], [9.873, 6.423, 7.146], [0.554, 7.292, 2.143], [7.307, 9.617, 10.406], [3.61, 3.794, 9.237], [9.767, 5.325, 2.079], [4.066, 8.925, 6.779], [5.068, 10.707, 0.775], [10.06, 1.384, 9.009], [3.421, 4.76, 2.856], [2.67, 6.003, 5.841], [0.947, 3.482, 5.815], [6.109, 3.35, 6.301], [4.433, 2.537, 1.139], [9.401, 9.036, 0.85], [10.052, 1.085, 5.256], [2.892, 7.758, 3.22], [7.086, 10.219, 3.149], [5.601, 6.081, 3.006], [4.945, 8.631, 4.08], [7.356, 8.077, 7.376], [5.239, 5.6, 7.756], [2.023, 2.187, 10.536], [9.8, 9.262, 3.373], [7.214, 10.659, 7.844], [2.314, 10.164, 8.866], [3.859, 0.284, 2.91], [2.551, 9.351, 1.055], [7.947, 7.002, 1.112], [1.525, 5.336, 0.439]], "Si": [[6.432, 4.635, 7.252], [8.252, 9.499, 7.452], [1.048, 1.848, 0.975], [10.671, 6.171, 3.149], [2.929, 2.243, 9.22], [7.363, 0.951, 3.343], [4.785, 1.09, 1.799], [10.508, 5.745, 8.41], [5.833, 7.227, 4.162]]}}, "run_times": ["melt and quench on the learned potential PET-MAD-S 1.6 (with VASP's single points, to correct its pressure), 4 runs (98 to 101 atoms): 3,080 to 4,424 s each on 4 vCPUs (Intel Xeon).", "r²SCAN+rVV10 relaxation in VASP, 6 runs (98 to 101 atoms): 275 to 1,483 s each on 16 vCPUs (AMD EPYC, Intel Xeon).", "r²SCAN response to a field in VASP, 4 runs (98 to 101 atoms): 841 to 1,504 s each on 16 vCPUs (AMD EPYC, Intel Xeon).", "r²SCAN+rVV10 force constants in VASP, 4 runs (98 to 101 atoms): 546 to 656 s each on 16 vCPUs (AMD EPYC, Intel Xeon).", "r²SCAN+rVV10 elastic constants in VASP, 4 runs (98 to 101 atoms): 873 to 1,288 s each on 16 vCPUs (AMD EPYC, Intel Xeon).", "HSE06 levels in VASP, 4 runs (98 to 101 atoms): 173 to 236 s each on 16 vCPUs (AMD EPYC).", "r²SCAN optical spectrum in VASP, 4 runs (98 to 101 atoms): 525 to 817 s each on 16 vCPUs (AMD EPYC).", "r²SCAN+rVV10 elastic constants in VASP, with no result, 2 runs: 893 to 1,303 s each on 16 vCPUs (AMD EPYC).", "melt and quench on the learned potential PET-MAD-S 1.6, 2 runs (98 to 101 atoms): 4,738 to 5,020 s each on 4 vCPUs (Intel Xeon)."]}